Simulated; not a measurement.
{"formula": "SrPb2HgF8", "space_group": "Pmmm", "property": "relaxed structure and formation energy", "method": {"name": "r²SCAN", "program": "dft", "known_error": "On oxides and halides in our tests, it missed measured formation enthalpies by 0.07 eV per atom and volumes by 1% on average. Its competing phases and elements may have used any of our builds. Put on one zero, their energies agreed within 0.13 meV per atom in nine of ten, but about one magnetic run in fifty ended in another state."}, "notes": ["A learned potential took the relaxation's first steps, and DFT finished it. No distortion of lower symmetry was looked for, except any that an order of spins or orbitals brings, so the crystal may be unstable against one.", "The values with spin–orbit coupling rest on a further run, with no atom moved. All the others leave it out. In our tests on four compounds of Pb, formation energies lay 0.12 eV per atom below measured enthalpies on average without the coupling, and 0.03 below with it.", "The hull is built from a list of measured and predicted phases of these elements, in the same method. Most of those were relaxed by a learned potential and then loosely by DFT, which in a few left the potential's cell as it was.", "Without spin–orbit coupling, which lowers free atoms of Tl, Pb, Bi and Po, the cohesive energy is too high.", "A label such as F1 counts that element's sites, in the structure's order.", "Our list of phases has no other structure of this formula, so none was compared.", "Without spin–orbit coupling, the gap in r²SCAN of a halide of Tl or Pb is typically about 10% too narrow."], "values": {"formation_energy_eV_per_atom": -2.743, "energy_above_hull_meV_per_atom": 3, "cohesive_energy_eV_per_atom": 3.99, "band_gap_eV": 2.96, "gap_is_direct": true, "least_direct_gap_eV": 2.96, "density_g_per_cm3": 7.31, "volume_Å3_per_atom": 16.19, "magnetic_order": "none", "formation_energy_with_spin_orbit_eV_per_atom": -2.672, "band_gap_with_spin_orbit_eV": 2.9, "least_direct_gap_with_spin_orbit_eV": 2.9, "dimensions_of_bonding": 3, "is_polar": false, "nearest_neighbours_Å": {"Hg–F": 2.41, "Sr–F": 2.5, "Pb–F": 2.51}, "neighbours": {"Sr": "8 F (4 at 2.50 and 4 at 2.53 Å) [SrF₈ cube]", "Pb": "8 F (2 at 2.51, 4 at 2.55 and 2 at 2.56 Å) [PbF₈ cube]", "Hg": "8 F (4 at 2.41 and 4 at 2.46 Å) [HgF₈ cube]", "F1": "2 Sr at 2.50 Å and 2 Pb at 2.56 Å", "F2": "2 Hg at 2.46 Å and 2 Pb at 2.51 Å", "F3": "1 Hg at 2.41 Å, 1 Sr at 2.53 Å and 2 Pb at 2.55 Å"}, "shortest_distances_of_other_pairs_Å": {"Pb–Pb": 3.98}, "lowest_mixture_of_other_formulas": [{"formula": "Pb2HgF6", "space_group": "P-3", "share_of_atoms": 0.75, "formation_energy_eV_per_atom": -2.248, "structure_is_from": "our own calculations"}, {"formula": "SrF2", "space_group": "Fm-3m", "share_of_atoms": 0.25, "formation_energy_eV_per_atom": -4.24, "structure_is_from": "the Materials Project"}], "energy_above_that_mixture_meV_per_atom": 3}, "structure": {"cell": {"a": 4.094, "b": 5.818, "c": 8.154}, "sites": [["Sr", "1a", 0, 0, 0], ["Pb", "2t", 0.5, 0.5, 0.2562], ["Hg", "1c", 0, 0, 0.5], ["F", "2o", 0.5, 0.2456, 0], ["F", "2p", 0.5, 0.2358, 0.5], ["F", "4u", 0, 0.24, 0.2584]], "relaxed_in": "r²SCAN", "before_relaxation": {"source": "a calculated one from the Alexandria database", "space_group": "Pmmm", "cell": {"a": 4.153, "b": 5.891, "c": 8.269}, "sites": [["Sr", "1a", 0, 0, 0], ["Pb", "2t", 0.5, 0.5, 0.2554], ["Hg", "1c", 0, 0, 0.5], ["F", "2o", 0.5, 0.2454, 0], ["F", "2p", 0.5, 0.2383, 0.5], ["F", "4u", 0, 0.2414, 0.2569]]}}, "notes_on_the_results": {"notes": ["Through its 8 F, Sr shares edges with 2 Sr, 8 Pb and 2 Hg. Through its 8 F, Pb shares edges with 4 Sr, 4 Pb and 4 Hg. Through its 8 F, Hg shares edges with 2 Sr, 8 Pb and 2 Hg.", "The formation energy is relative to fcc Sr (ferromagnetic in r²SCAN, unlike the real metal; the moments lower that metal by about 8 meV per Sr atom), fcc Pb, solid Hg and F₂ molecules.", "No moments survive from a start with parallel spins.", "The band gap is direct, at the zone-boundary point k = (0, 0.5, 0). Here k is in the reciprocal axes of the conventional cell."]}, "run_times": {"relaxation_and_ground_state": ["The learned potential PET-MAD, first guess at the structure, which DFT may not use (12 atoms): 11 s on 4 vCPUs (AMD EPYC).", "r²SCAN single point, 2 runs (12 atoms): 7 s (36 k-points) and 15 s (48 k-points, spin-polarised) on 4 vCPUs (Intel Xeon).", "r²SCAN relaxation (12 atoms, 48 k-points, 6 steps): 11 s on 4 vCPUs (Intel Xeon).", "r²SCAN relaxation (12 atoms, 210 k-points, 2 steps): 9 s on 16 vCPUs (Intel Xeon).", "r²SCAN single point with band energies, 2 runs (12 atoms, 48 k-points): 17 s (bands at 24 k-points) and 20 s (bands at 87 k-points) on 4 vCPUs (Intel Xeon).", "r²SCAN+SOC single point with band energies (12 atoms, 36 k-points, bands at 12 k-points): 14 s on 16 vCPUs (Intel Xeon).", "Together these used 12 vCPU-minutes."]}}